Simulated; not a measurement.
{"formula": "TiV2Te6", "space_group": "C2/m", "property": "plasma frequency and Fermi velocity", "method": {"name": "r²SCAN+rVV10", "program": "The DFT code and BoltzTraP2 26.3.1", "known_error": "In our tests on 28 metals, its plasma frequencies missed the measured ones by 13% in the median and were mostly too high, most of all in the magnets Fe and FeSn, at 1.7 and 2.6 times the measured."}, "notes": ["BoltzTraP2 interpolated the bands from 1926 irreducible k-points. The sums over the Fermi surface are at 300 K, without spin–orbit coupling. The plasma frequency is Drude's, unscreened. All electrons are taken to have one mean free path λ, which isn't calculated. Correlations that make electrons heavier are left out.", "These are the figures of the magnetic order that is given, and can change much with that order.", "The remaining notes are on the crystal's structure and ground state.", "r²SCAN+rVV10 can give a metal moments that are too large, or that the real one lacks, and can choose the wrong order."], "caution": "The crystal's structure or ground state is in some doubt; see the notes after the results.", "values": {"plasma_frequency_eV": 2.47, "rms_fermi_velocity_1e5_m_per_s": 3.8, "resistivity_times_mean_free_path_1e-16_ohm_m2": 38.4, "lowest_plasma_frequency_eV": 1.85, "highest_plasma_frequency_eV": 2.94, "resistivity_times_mean_free_path_along_best_axis_1e-16_ohm_m2": 28.3, "resistivity_times_mean_free_path_along_worst_axis_1e-16_ohm_m2": 63.2, "spin_polarisation_of_current_percent": -56}, "structure": {"cell": {"a": 14.551, "b": 3.678, "c": 9.233, "beta": 106.85}, "sites": [["Ti", "2a", 0, 0, 0], ["V", "4i", 0.3451, 0, 0.6832], ["Te", "4i", 0.0179, 0, 0.3077], ["Te", "4i", 0.2999, 0, 0.3706], ["Te", "4i", 0.3571, 0, 0.981]], "relaxed_in": "r²SCAN+rVV10", "starting_structure": "a calculated one, made by putting other elements into a structure from the Materials Project or the Crystallography Open Database and relaxing it with the learned potential PET-OMat"}, "ground_state": {"method": "r²SCAN+rVV10", "program": "dft", "energy_above_hull_meV_per_atom": 67, "magnetic_order": "ferromagnetic", "kind_of_order_is_decided_in_this_method": false}, "notes_on_the_results": {"notes": ["The plasma frequency is 2.94 eV along b, 2.51 at 23° from [101] and 1.85 at 3° from [10−1], with a root mean square of 2.47.", "The resistivity times λ is 28.3 × 10⁻¹⁶ Ω m² along b, 37.1 at 26° from the normal to the ab plane and 63.2 along [10−1], with a harmonic mean of 38.4.", "The mean plasma frequency is 1.16 eV for the majority spin and 2.19 eV for the minority spin, which add in squares. In these sums the two spins have 0.30 and 0.12 states per eV and atom, with root-mean-square velocities of 2.11 and 6.24 × 10⁵ m/s. With one relaxation time, the current's spin polarisation is 56%, in favour of the minority spin.", "The remaining notes are on the crystal's structure and ground state.", "The magnetic order is undecided, since the lowest states are too close to rank with confidence."]}, "run_times": {"this_property": ["r²SCAN+rVV10 single point with band energies, 9 runs (9 atoms, 480 k-points, spin-polarised): from 37 s (bands at 262 k-points) to 82 s (bands at 706 k-points) on 16 vCPUs (AMD EPYC), summing to 7.9 min.", "BoltzTraP2, band interpolation and Boltzmann transport, 4 runs (9 atoms, 14 bands): from 7 s (104 irreducible k-points) to 19 s (1,926 irreducible k-points) on 4 vCPUs (Intel Xeon), summing to 40 s.", "Together these used 2.1 vCPU-hours."]}}